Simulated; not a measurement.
{"formula": "Ca2Pt7Al12", "space_group": "P-6", "property": "optical response and colour of a metal", "method": {"name": "r²SCAN", "program": "dft", "known_error": "In our tests on 21 metals, its reflectance near 633 nm missed the measured one by 4 percentage points in the median, but by 19 to 28 in copper, TiN and AuAl₂, and in an earlier test by 38 in VN."}, "notes": ["The spectrum is that of independent particles, without local fields or spin–orbit coupling. The free electrons' damping isn't calculated, but taken as 0.1 eV. The transitions between bands are smeared by 0.1 eV, and their lifetimes, which would smooth peaks and dips, are left out.", "A reflectance is a flat surface's at normal incidence, and the colour is that of its mirror reflection in daylight. They and ε are means over polarisations. The film is free-standing and has that mean ε, and the sunlight is AM1.5G. The sphere is far smaller than the wavelength, and a value for a range is a mean over photon energy.", "The lowest plasmon is taken as the first energy at which ε₁ rises through zero with an ε₂ under 2, or under 5 if that zero is sharp. The strongest peak of energy loss can lie far higher. Over 8 eV ε₁ often grazes zero, so the plasmon can be many eV wide, and another zero could have counted. Its energy hasn't been tested against measurement."], "values": {"unscreened_plasma_energy_of_free_electrons_eV": 3.77, "least_unscreened_plasma_energy_over_polarisations_eV": 2.48, "polarisation_of_plasmon_and_onset": "along c", "lowest_plasmon_eV": 17.56, "interband_onset_eV": null, "reflectance_percent": {"450 nm": 48, "550 nm": 55, "633 nm": 60, "650 nm": 60}, "permittivity_at_633_nm": {"ε1": -3.7, "ε2": 19}, "interband_ε2": {"0.5 eV": 61, "0.75 eV": 40, "1 eV": 42, "1.25 eV": 37, "1.5 eV": 25, "2 eV": 18, "3 eV": 12, "5 eV": 7.3}, "plasmonic_quality_−ε1/ε2_at_633_nm": 0.2, "colour_CIELAB": {"L*": 79, "a*": 1, "b*": 7, "C*": 7}, "sunlight_absorbed_by_an_opaque_piece_percent": 39, "daylight_through_a_10_nm_film_percent": 27, "width_of_hyperbolic_range_eV": 0.0, "absorption_of_a_small_sphere_in_water_um2_per_um3": {"400 to 700 nm": 19, "700 to 1350 nm": 4.4}, "mean_interband_ε2_from_800_to_2500_nm": 39}, "structure": {"cell": {"a": 9.948, "c": 4.131}, "sites": [["Ca", "1a", 0, 0, 0], ["Ca", "1d", "1/3", "2/3", 0.5], ["Pt", "1e", "2/3", "1/3", 0], ["Pt", "3j", 0.0281, 0.452, 0], ["Pt", "3k", 0.2461, 0.2333, 0.5], ["Al", "3j", 0.143, 0.7537, 0], ["Al", "3j", 0.376, 0.2006, 0], ["Al", "3k", 0.0211, 0.2814, 0.5], ["Al", "3k", 0.5371, 0.415, 0.5]], "relaxed_in": "r²SCAN", "starting_structure": "a calculated one from the Alexandria database"}, "ground_state": {"method": "r²SCAN", "program": "dft", "energy_above_hull_meV_per_atom": 14, "magnetic_order": "none"}, "notes_on_the_results": {"notes": ["The free electrons' plasma energy is 3.77 eV (2.5 across c and 5.5 along c). The plasmon is given for light polarised along c, where the crystal conducts best. That polarisation's ε₁ first rises through zero at 2.93 eV, but with an ε₂ of 7.4 that is too damped to count as a plasmon. The lowest zero that is sharp, or has little loss, is the plasmon at 17.56 eV.", "For light polarised along c, the ε₂ of the transitions between bands is already over 1 at 0.3 eV, the lowest energy that is looked at, so no onset is given. A clear window, in which it stays under 1 just above the plasmon, is looked for only where the plasmon lies under 5 eV.", "At 633 nm, by axis, ε is −0.27 + 22i across c and −10 + 11i along c. Depending on the polarisation, it reflects 55% across c and 68% along c, a contrast of 12 points by the unrounded values.", "The absorption of a small sphere of it in water has no strong, clear peak between 0.5 and 5 eV, but rises to 67 μm² per μm³ by 5 eV. The sphere's plasmon needs ε₁ near −3.5 and a small ε₂.", "From 2.94 eV to 3.85 eV, ε₁ is negative for one polarisation and positive for another, and that is the widest of several such stretches. But to count as hyperbolic it has to be larger in size than ε₂ in both, and no such range is 0.05 eV wide. Within that stretch it comes nearest at 3.23 eV, where ε is −2.3 + 14i across c and 1.5 + 9.4i along c."]}, "run_times": {"this_property": ["r²SCAN single point with independent-particle optics (21 atoms, 275 k-points, 244 bands, k·p interpolation between the k-points): 94 s on 16 vCPUs (Intel Xeon)."]}}